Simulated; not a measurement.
{"molecule": "Zn(NEt2)2", "what": "The cross section and rate for the ionisation of bis(diethylamido)zinc by electrons, with its polarisability, in the gas", "formula": "C8H20N2Zn", "ligands": {"NEt2": "diethylamido"}, "about": "Each species is calculated as one molecule in vacuum, in its lowest form found. Molecules are chosen to fill series, and some have never been made.", "series": ["The ions of M(NEt2)2, in the gas", "The ions of Zn(NEt2)X, in the gas", "The ions of ZnX2, in the gas", "The ions of ZnH₂₋ₙ(NEt2)ₙ, in the gas", "The ions of ZnMe₂₋ₙ(NEt2)ₙ, in the gas", "The ions of ZnEt₂₋ₙ(NEt2)ₙ, in the gas", "The ions of ZnCl₂₋ₙ(NEt2)ₙ, in the gas"], "method": {"structure": "The lowest form found of the neutral, a singlet, from starts that the learned potential OrbMol-v2 proposed. It was relaxed in ωB97X-D3(BJ), in PySCF.", "cross_section": "The binary-encounter-Bethe (BEB) model of Kim and Rudd (Phys. Rev. A 50, 3954), a formula with no fitted constant, on the binding and kinetic energies of Hartree–Fock orbitals from PySCF 2.15.1. Those are in def2-TZVP. The level with the largest share (99%) of the orbital that ωB97X-D3(BJ)'s ion lacks is moved to ωB97M-V's vertical ionisation energy, as is any that lies above that, and the others keep Hartree–Fock's energies, which are often too deep. The rates depend strongly on those levels, so they're rougher than the peak. It's the total over all the ions that a collision gives, but leaves out excitation followed by autoionisation. Orbitals of like energies are listed together. Atoms beyond Ne have that basis uncontracted, and SBKJC core potentials, after Huo and Kim (Chem. Phys. Lett. 319, 576). Ionisation from those cores is left out.", "on_G₀W₀'s_levels": "The same sum, on ωB97X-D3(BJ)'s orbitals in that basis, with their binding energies from PySCF's G₀W₀ (density-fitted, by analytic continuation), and with no level moved. Each estimates a band of the photoelectron spectrum, without spin–orbit coupling, though beyond about 20 eV a real band often breaks up into satellites. Levels that DFT puts deeper than 40 eV only keep DFT's energies, and are marked so. A level's make-up is Löwdin's, in the free atoms' orbitals.", "dipole_and_polarisability": "ωB97M-V without its VV10 term, in PySCF, with all electrons in x2c-TZVPPall and diffuse functions. The polarisability is the electronic part alone, from the dipole in small static fields."}, "checks_against_measurements": ["On 13 measured peak cross sections of main-group molecules (etchants, CO2 and halides of Si, Ga, Ge and Sn), BEB on Hartree–Fock's levels is off by a mean of 1.54 Å² (20.6%), and it misses the limits that were set beforehand (20% in values, 50% in their differences, and 85% of those with the right sign). Its mean signed error is -9.8%, and its largest is 3.71 Å². Its differences between related molecules are 38% off, and 10 of the 11 that are clearly not zero have the right sign. On those 13, BEB on G₀W₀'s levels is off by 22.7%, and misses the limits too. On 7 more (alcohols, oxides of nitrogen and C2H2), which are too few to judge, the two are off by 12.5% and 20.6%, or 16.1% and 19.5% with a rough value for SiMe4.", "The rates, and the cross sections away from the peak, aren't checked.", "On 240 measured photoelectron bands up to 20 eV, of 50 small closed-shell molecules with no metal (matched in order), G₀W₀ is off by a mean of 0.24 eV (1.6%) and at most 1.0 eV, which passes the limit of 3% that was set beforehand. On 58 measured first bands of closed shells, many with heavy atoms, G₀W₀ is off by a mean of 0.15 eV (1.3%) and at most 0.5 eV, which passes the limit of 3% that was set beforehand. Radicals' aren't checked.", "On 16 measured polarisabilities (of hydrides, halides, three metallocenes and OsO4), ωB97M-V is off by a mean of 0.31 Å³ (3.6%), which passes the limit of 6% that was set beforehand, as do its trends. It had no case like this one, so this counts as unchecked."], "vertical_ionisation_energy_eV": {"ωB97M-V": 7.35, "PBE0-D3(BJ)": 7.04, "r²SCAN-D4": 6.79, "B2GP-PLYP-D3(BJ)": 7.35}, "Hartree–Fock_orbitals_[binding_eV,kinetic_eV,electrons]": [[8.6, 43.7, 4, "moved to the ionisation energy"], [11.5, 42.8, 2], [12.3, 48.3, 2], [12.9, 29.0, 4], [12.9, 40.8, 4], [13.8, 29.9, 8], [14.6, 39.5, 2], [14.7, 29.8, 2], [15.6, 34.5, 4], [16.1, 24.9, 4], [16.9, 37.3, 4], [17.2, 25.2, 4], [20.0, 173.4, 2], [21.1, 149.0, 2], [21.2, 291.7, 6], [21.3, 188.4, 2], [22.4, 41.0, 4], [22.4, 121.2, 2], [25.9, 38.8, 2], [26.0, 42.9, 2], [27.9, 36.1, 4], [31.8, 46.0, 4], [105.7, 151.2, 6], [158.0, 79.2, 2], [305.5, 435.9, 16], [421.9, 601.9, 4]], "BEB_cross_section_Å²": {"8 eV": 0.282, "10 eV": 1.19, "12 eV": 2.02, "15 eV": 4.29, "20 eV": 10.1, "30 eV": 19.1, "50 eV": 26.9, "70 eV": 28.7, "100 eV": 28.2, "200 eV": 22.9, "500 eV": 13.8, "1000 eV": 8.48}, "its_peak": {"eV": 77, "Å²": 28.8}, "BEB_rate_coefficient_for_Maxwellian_electrons_m³_per_s": {"kT = 2 eV": {"value": 1.3e-15, "with_the_methods'_highest_and_lowest_ionisation_energies": [1.3e-15, 1.9e-15]}, "kT = 3 eV": {"value": 7.5e-15, "with_the_methods'_highest_and_lowest_ionisation_energies": [7.5e-15, 9.4e-15]}, "kT = 5 eV": {"value": 4.1e-14, "with_the_methods'_highest_and_lowest_ionisation_energies": [4.1e-14, 4.6e-14]}, "kT = 10 eV": {"value": 2e-13, "with_the_methods'_highest_and_lowest_ionisation_energies": [2e-13, 2.1e-13]}}, "on_G₀W₀'s_levels": {"G₀W₀_levels_[binding_eV,kinetic_eV,electrons,make-up]": [[7.7, 47.1, 4, "74% N 2p"], [10.7, 44.3, 2, "52% N 2p, 22% C 2p"], [11.4, 62.8, 2, "31% N 2p, 26% Zn 4s"], [12.0, 42.1, 4, "69% C 2p"], [12.2, 29.8, 4, "51% C 2p, 48% H 1s"], [12.9, 32.9, 4, "55% C 2p, 37% H 1s"], [13.1, 29.1, 4, "51% C 2p, 40% H 1s"], [13.5, 54.2, 2, "54% C 2p, 32% H 1s"], [13.8, 33.1, 2, "53% C 2p, 34% H 1s"], [14.4, 34.3, 2, "68% C 2p"], [14.5, 46.0, 2, "63% C 2p"], [15.1, 25.4, 2, "65% C 2p, 31% H 1s"], [15.1, 30.7, 2, "63% C 2p, 31% H 1s"], [15.3, 107.7, 4, "44% C 2p, 27% Zn 3d"], [15.9, 25.7, 4, "59% C 2p, 23% H 1s"], [16.4, 299.9, 4, "98% Zn 3d"], [16.5, 208.1, 4, "66% Zn 3d"], [16.6, 218.5, 2, "71% Zn 3d"], [19.0, 37.1, 2, "32% C 2p, 27% H 1s"], [19.5, 59.8, 2, "22% C 2p, 22% H 1s"], [20.0, 38.8, 4, "39% C 2s, 33% H 1s"], [22.8, 40.6, 4, "42% C 2s, 28% H 1s"], [24.3, 36.9, 4, "57% C 2s, 25% H 1s"], [27.0, 46.4, 4, "40% N 2s, 32% C 2s"], [90.1, 150.5, 6, "100% Zn 3p", "DFT's"], [137.4, 78.8, 2, "99% Zn 3s", "DFT's"], [279.6, 435.5, 16, "99% C 1s", "DFT's"], [391.1, 601.4, 4, "100% N 1s", "DFT's"]], "BEB_cross_section_Å²": {"8 eV": 0.124, "10 eV": 0.91, "12 eV": 1.79, "15 eV": 4.83, "20 eV": 11.5, "30 eV": 21.4, "50 eV": 29.6, "70 eV": 31.5, "100 eV": 30.9, "200 eV": 25.1, "500 eV": 15.2, "1000 eV": 9.36}, "its_peak": {"eV": 76, "Å²": 31.6}, "BEB_rate_coefficient_for_Maxwellian_electrons_m³_per_s": {"kT = 2 eV": 1.2e-15, "kT = 3 eV": 7.6e-15, "kT = 5 eV": 4.4e-14, "kT = 10 eV": 2.2e-13}, "agreement": "Its first level, at 7.65 eV, is 4% above ωB97M-V's vertical ionisation energy. Its peak is 10% above that on Hartree–Fock's levels, and its rate at kT = 3 eV is 1% above theirs."}, "in_ωB97M-V": {"dipole_moment_D": 0.0, "mean_polarisability_Å³": 21.7}, "atoms_in_ωB97X-D3(BJ)_Å": "Zn 0.000 0.000 0.000; C 0.400 1.462 -2.594; C -0.770 0.496 -2.721; N -1.005 -0.230 -1.493; C -2.109 -1.160 -1.565; C -2.311 -1.904 -0.252; H 0.213 2.206 -1.800; H 1.332 0.923 -2.347; H 0.572 2.012 -3.532; H -1.678 1.064 -3.017; H -0.570 -0.207 -3.558; H -3.049 -0.630 -1.830; H -1.943 -1.900 -2.378; H -3.153 -2.610 -0.314; H -2.527 -1.200 0.571; H -1.410 -2.482 0.017; C 2.448 -1.596 0.703; C 2.177 -0.561 1.786; N 1.004 0.231 1.493; C 0.706 1.227 2.497; C -0.533 2.038 2.141; H 1.597 -2.292 0.600; H 3.342 -2.195 0.932; H 2.614 -1.110 -0.275; H 2.062 -1.081 2.762; H 3.071 0.090 1.897; H 1.566 1.919 2.628; H 0.552 0.748 3.488; H -0.754 2.795 2.909; H -1.419 1.386 2.050; H -0.396 2.567 1.181", "run_times": ["ωB97X-D3(BJ) relaxations of a neutral species, with its vibrations, and its single points in four functionals and with spin–orbit coupling, and its ions at that structure, its Hartree–Fock orbitals and its dipole in small fields, in PySCF (31 atoms): 1,738 s on 16 vCPUs (AMD EPYC).", "ωB97X-D3(BJ) single points of a neutral and its cation, with the neutral's Hartree–Fock orbitals and G0W0 levels, in PySCF (31 atoms): 383 s on 16 vCPUs (AMD EPYC)."]}